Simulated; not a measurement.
{"formula": "MnCo4Ni8", "space_group": "C2/m", "property": "relaxed structure and formation energy", "method": {"name": "r²SCAN", "program": "dft", "known_error": "On magnetic metals in our tests, it missed measured formation enthalpies by 0.08 eV per atom and volumes by 2% on average. Its competing phases and elements may have used any of our builds. Put on one zero, their energies agreed within 0.13 meV per atom in nine of ten, but about one magnetic run in fifty ended in another state."}, "notes": ["A learned potential took the relaxation's first steps, and DFT finished it. No distortion of lower symmetry was looked for, except any that an order of spins or orbitals brings, so the crystal may be unstable against one.", "The hull is built from a list of measured and predicted phases of these elements, in the same method. Most of those were relaxed by a learned potential and then loosely by DFT, which in a few left the potential's cell as it was.", "In our tests the cohesive energies of 22 transition metals missed by 0.4 eV per atom on average, and a compound carries its elements' errors in proportion.", "The states at the Fermi level are averaged over about 0.1 eV.", "A label such as Co1 counts that element's sites, in the structure's order.", "Our list of phases has no other structure of this formula, so none was compared.", "r²SCAN puts the magnetic metals Cr, Fe and Co too low in energy beside many of their compounds, so one that has been made can seem unstable, most of all where that element is among its competing phases. In our tests, the formation energies of CoSb, Co₂P, Zr₂Co, HfCo₂, FeGe, FeSi and Cr₃Si lay about 0.1 to 0.2 eV per atom above measured ones, but those of Pt's alloys with Cr or Fe (CrPt₃, FePt, FePt₃ and Fe₃Pt) lay about as far below.", "r²SCAN can give a metal moments that are too large, or that the real one lacks, and can choose the wrong order."], "values": {"formation_energy_eV_per_atom": -0.023, "energy_above_hull_meV_per_atom": 54, "cohesive_energy_eV_per_atom": 4.59, "band_gap_eV": 0.0, "states_at_fermi_level_per_eV_per_atom": 0.95, "unenhanced_sommerfeld_coefficient_mJ_per_K2_per_mol_of_atoms": 2.24, "density_g_per_cm3": 8.99, "volume_Å3_per_atom": 10.8, "magnetic_order": "ferromagnetic", "kind_of_order_is_decided_in_this_method": true, "net_moment_μB_per_formula_unit": 16.5, "dimensions_of_bonding": 3, "is_polar": false, "nearest_neighbours_Å": {"Co–Co": 2.43, "Co–Ni": 2.44, "Ni–Ni": 2.46, "Mn–Ni": 2.48}, "neighbours": {"Mn": "8 Ni (4 at 2.48, 2 at 2.50 and 2 at 2.52 Å) and 4 Co at 2.53 Å [cuboctahedron]", "Co1": "3 Co (2 at 2.43 and 1 at 2.53 Å) and 9 Ni at 2.46 to 2.49 Å [cuboctahedron]", "Co2": "10 Ni at 2.44 to 2.58 Å and 2 Mn at 2.53 Å [cuboctahedron]", "Ni1": "4 Co (1 at 2.44, 2 at 2.48 and 1 at 2.49 Å), 7 Ni (4 at 2.47, 2 at 2.48 and 1 at 2.50 Å) and 1 Mn at 2.52 Å [cuboctahedron]", "Ni2": "5 Co (2 at 2.45 and 3 at 2.46 Å) and 7 Ni at 2.47 to 2.50 Å [cuboctahedron]", "Ni3": "4 Co (2 at 2.45, 1 at 2.54 and 1 at 2.58 Å), 5 Ni (2 at 2.47, 1 at 2.48 and 2 at 2.53 Å) and 3 Mn (2 at 2.48 and 1 at 2.50 Å) [cuboctahedron]", "Ni4": "6 Ni at 2.46 to 2.49 Å and 6 Co (4 at 2.47 and 2 at 2.48 Å) [cuboctahedron]"}, "shortest_distances_of_other_pairs_Å": {"Mn–Mn": 3.47}, "lowest_mixture_of_other_formulas": [{"formula": "CoNi", "space_group": "Pmma", "share_of_atoms": 0.593, "formation_energy_eV_per_atom": -0.024, "structure_is_from": "our own calculations"}, {"formula": "MnNi3", "space_group": "Pm-3m", "share_of_atoms": 0.308, "formation_energy_eV_per_atom": -0.203, "structure_is_from": "the Materials Project"}, {"formula": "CoNi8", "space_group": "I4/mmm", "share_of_atoms": 0.099, "formation_energy_eV_per_atom": -0.007, "structure_is_from": "Alexandria"}], "energy_above_that_mixture_meV_per_atom": 54}, "structure": {"cell": {"a": 7.859, "b": 3.469, "c": 10.322, "beta": 93.95}, "sites": [["Mn", "2a", 0, 0, 0], ["Co", "4i", 0.1568, 0, 0.5376], ["Co", "4i", 0.3793, 0, 0.8402], ["Ni", "4i", 0.0771, 0, 0.7666], ["Ni", "4i", 0.231, 0, 0.3101], ["Ni", "4i", 0.3072, 0, 0.0807], ["Ni", "4i", 0.4617, 0, 0.6136]], "relaxed_in": "r²SCAN", "before_relaxation": {"source": "a calculated one from the Alexandria database", "space_group": "C2/m", "cell": {"a": 7.908, "b": 3.526, "c": 10.33, "beta": 94.22}, "sites": [["Mn", "2a", 0, 0, 0], ["Co", "4i", 0.155, 0, 0.5369], ["Co", "4i", 0.3813, 0, 0.8412], ["Ni", "4i", 0.0774, 0, 0.7685], ["Ni", "4i", 0.2308, 0, 0.3102], ["Ni", "4i", 0.3079, 0, 0.0788], ["Ni", "4i", 0.4609, 0, 0.6147]]}}, "notes_on_the_results": {"notes": ["The formation energy is relative to antiferromagnetic δ-Mn (lower in r²SCAN than its usual form), ferromagnetic fcc Co (lower in r²SCAN than its usual form) and ferromagnetic fcc Ni."]}, "run_times": {"relaxation_and_ground_state": ["The learned potential PET-OMat, first guess at the structure, which DFT may not use (13 atoms): 13 s on 4 vCPUs (Intel Xeon).", "r²SCAN single point (13 atoms, 80 k-points, spin-polarised): 57 s on 4 vCPUs (Intel Xeon).", "r²SCAN single point, 31 runs (spin-polarised): from 19 s (13 atoms, 384 k-points, light settings) to 5.2 min (26 atoms, 200 k-points, light settings) on 16 vCPUs (Intel Xeon), summing to 65 min.", "r²SCAN relaxation, 3 runs (13 atoms, 288 k-points, spin-polarised): from 95 s to 1.8 min (both of those: 6 steps) on 16 vCPUs (Intel Xeon), summing to 5.0 min.", "r²SCAN single point with band energies, 2 runs (13 atoms, 768 k-points, bands at 223 k-points, spin-polarised): 79 s to 2.2 min each on 16 vCPUs (Intel Xeon).", "Together these used 20 vCPU-hours."]}}